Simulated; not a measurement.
{"formula": "LaBiZnFeO6", "space_group": "Pc", "property": "magnetic ordering temperature, exchange couplings and magnons", "method": {"name": "r²SCAN+U (U = 2.5 eV on Fe) fit to collinear orders' energies, with a classical Monte Carlo", "program": "The DFT code and UppASD 6.0.2", "known_error": "On oxides and fluorides with a U it was mostly too low, and came within a quarter of the measured ordering temperature for 7 of 9 in our first test but only 1 of 11 in a second, where it gave 0.1 to 2 times the measured one, and it was far too high for a ferromagnetic iodide."}, "notes": ["The couplings are from the energies of collinear orders, with the relaxed crystal held. 21 runs were made, in cells of up to 40 atoms. The k-meshes have 36 to 72 points.", "The Curie–Weiss temperature is much rougher than an ordering temperature, and can have the wrong sign where couplings compete.", "With the same couplings, quantum spins S would have mean-field and Curie–Weiss temperatures (S + 1)/S times as large as these classical ones.", "With a U the couplings and magnons may still be too strong. Classical spins order too low, which can hide that in the temperature.", "The values leave out spin–orbit coupling.", "The remaining notes are on the crystal's structure and ground state.", "In our tests on oxides, the gap in r²SCAN with a U missed measured ones by 0.5 eV on average, and was about as often too wide as too narrow.", "r²SCAN+U can choose the wrong magnetic order, or give one to a crystal that really has none."], "caution": "Some of these results are doubtful; see the notes after them.", "values": {"neel_temperature_K": null}, "structure": {"cell": {"a": 5.479, "b": 6.44, "c": 9.355, "beta": 124.51}, "sites": [["La", "2a", 0, 0.1461, 0], ["Bi", "2a", 0.2295, 0.3253, 0.7398], ["Zn", "2a", 0.4805, 0.1237, 0.4861], ["Fe", "2a", 0.7516, 0.2919, 0.2599], ["O", "2a", 0.0616, 0.0859, 0.3028], ["O", "2a", 0.3661, 0.3896, 0.2014], ["O", "2a", 0.4685, 0.0941, 0.6906], ["O", "2a", 0.5598, 0.2174, 0.0094], ["O", "2a", 0.8198, 0.2111, 0.4888], ["O", "2a", 0.9405, 0.4496, 0.8128]], "relaxed_in": "r²SCAN+U (U = 2.5 eV on Fe)", "starting_structure": "a calculated one from the Alexandria database"}, "ground_state": {"method": "r²SCAN+U", "program": "dft", "energy_above_hull_meV_per_atom": 136, "magnetic_order": "antiferromagnetic"}, "notes_on_the_results": {"notes": ["The fit is too poor for any of the figures below to be given as a value. Such a misfit comes from couplings of more than two spins, from orbitals that are filled differently in different orders, or from longer couplings than could be fitted.", "They are fitted to E = −Σ J e·e over pairs of unit vectors, so a positive J favours parallel spins. There are 7 couplings, out to 7.7 Å, which take in those of longer bonds. Of the couplings, 4 are too small to tell from none, and taken as none. The fit misses the energies by 10 meV per spin, where those energies span 130 meV per spin. The spins are Fe 4.0 μB, by the orders' net moments.", "The chief couplings in meV, each with the first atom's number of such neighbours: Fe–Fe +15.4 (2 at 5.39 Å), +29.7 (2 at 5.48 Å), +24.7 (2 at 5.48 Å).", "All of one atom's couplings add up to: Fe +139 meV.", "In the model this order is stable against every small turn, so no spiral, canting or other order lies lower.", "In a classical Monte Carlo (UppASD) it orders at 255 K, against 539 K in mean field. In one direction its order has next to no stiffness, since its layers or chains are hardly coupled or since couplings cancel, and a lone layer or chain of such spins never quite orders. So the Monte Carlo's figure is only an estimate: the temperature at which the order spreads across the finite sample that was simulated, or across one of its layers. Whether and where the real crystal orders would depend on its anisotropy and on quantum fluctuations, which are left out. The Curie–Weiss temperature is +539 K for these classical spins.", "Magnons, by UppASD's linear spin-wave theory without anisotropy: their band is 109 meV wide, and a softer mode lies below the long waves, so no speed is given for them.", "The remaining notes are on the crystal's structure and ground state.", "The ground state's band edges weren't searched for again with spin–orbit coupling, so its gap with that may be too wide."]}, "run_times": {"this_property": ["r²SCAN+U single point, 21 runs (spin-polarised): from 19 s (20 atoms, 72 k-points) to 51 s (40 atoms, 40 k-points) on 16 vCPUs (AMD EPYC), summing to 11 min.", "UppASD, classical Heisenberg Monte Carlo temperature scan with the model's ground state and spin waves (4 spins and 12 couplings per cell, supercells of some thousands of spins): 30 s on 16 vCPUs (AMD EPYC).", "Together these used 3.1 vCPU-hours."]}}